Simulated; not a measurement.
{"formula": "TiW3", "space_group": "P4/mmm", "property": "shifts of the vibrations at Γ with pressure", "method": {"name": "harmonic modes at Γ, from force constants by perturbation theory in r²SCAN, in cells with 2% less and more volume, with the shape and atoms relaxed", "program": "The DFT code, with our own scripts for the modes and their slopes", "known_error": "In our only test on a metal, Sb, the slope was nearly twice the measured one, while in 14 insulators without moments, half of 62 measured slopes, all under 10 cm⁻¹ per GPa, were met within 0.4."}, "notes": ["A Grüneisen parameter is −d ln ν/d ln V, and a slope is that times the frequency over the bulk modulus, both at zero pressure and 0 K.", "In our tests, two codes' Grüneisen parameters differed by up to 0.15 for lines above 170 cm⁻¹, and mostly by up to 0.4 for those from 90 to 150, and none under 90 was compared. For a line near 90 cm⁻¹ that pressure softens fast, they were −5.9 and −4.4.", "In our tests on 20 non-magnetic metals in r²SCAN, 1.5 times the k-points along each axis changed the highest line's Grüneisen parameter by 3% or less in 18, and by 10 and 14% in the other two.", "The k-points can move a metal's low modes far: in our tests a denser mesh raised one by half in one metal, and made a large imaginary one real in another.", "The values leave out spin–orbit coupling."], "caution": "Some of these results are doubtful; see the notes after them.", "structure": {"cell": {"a": 4.479, "c": 3.147}, "sites": [["Ti", "1a", 0, 0, 0], ["W", "1c", 0.5, 0.5, 0], ["W", "2e", 0, 0.5, 0.5]], "relaxed_in": "r²SCAN", "starting_structure": "a calculated one from the Alexandria database"}, "values": {"highest_mode_slope_cm-1_per_GPa": 1.9, "highest_mode_gruneisen_parameter": 1.6, "least_gruneisen_parameter_of_modes_from_50_cm-1": 1.2, "modes": [{"frequency_cm-1": 143, "symmetry": "Eu", "allowed_in": "infrared", "gruneisen_parameter": 1.2, "slope_cm-1_per_GPa": 0.7, "kinetic_energy_and_motion": "W 97%"}, {"frequency_cm-1": 157, "symmetry": "B2u", "allowed_in": "neither Raman nor infrared", "gruneisen_parameter": 1.4, "slope_cm-1_per_GPa": 0.8, "kinetic_energy_and_motion": "W 100%"}, {"frequency_cm-1": 171, "symmetry": "A2u", "allowed_in": "infrared", "gruneisen_parameter": 2.02, "slope_cm-1_per_GPa": 1.3, "kinetic_energy_and_motion": "W 96%"}, {"frequency_cm-1": 196, "symmetry": "Eu", "allowed_in": "infrared", "gruneisen_parameter": 2.33, "slope_cm-1_per_GPa": 1.8, "kinetic_energy_and_motion": "W 100%"}, {"frequency_cm-1": 278, "symmetry": "A2u", "allowed_in": "infrared", "gruneisen_parameter": 1.45, "slope_cm-1_per_GPa": 1.6, "kinetic_energy_and_motion": "Ti 88%"}, {"frequency_cm-1": 305, "symmetry": "Eu", "allowed_in": "infrared", "gruneisen_parameter": 1.6, "slope_cm-1_per_GPa": 1.9, "kinetic_energy_and_motion": "Ti 89%"}], "bulk_modulus_GPa": 259, "percent_change_of_axes_for_1_percent_of_volume": {"a": 0.35, "c": 0.3}}, "ground_state": {"method": "r²SCAN", "program": "dft", "energy_above_hull_meV_per_atom": 59, "magnetic_order": "none"}, "notes_on_the_results": {"notes": ["If it's really a metal, free electrons largely hide the infrared lines.", "A separate calculation of its harmonic spectrum, by frozen waves, found no imaginary mode at its own wavevectors.", "The remaining notes are on the crystal's structure and ground state.", "Another structure of this formula, one built by analogy with a form of TiMo₃, in space group Immm, lies 36 meV per atom below the crystal."]}, "run_times": {"this_property": ["r²SCAN relaxation in a fixed cell, 7 runs (4 atoms, 3,328 k-points, 1 step): 5 to 9 s each on 16 vCPUs, summing to 49 s.", "r²SCAN DFPT Γ-point phonons with their ground state, 3 runs (4 atoms, 3,146 k-points): 4.1 to 5.0 min each on 16 vCPUs (AMD EPYC), summing to 14 min.", "Together these used 3.9 vCPU-hours."]}}